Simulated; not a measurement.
{"fragment": "CH2C", "formula": "C2H2", "face": "ε-TaN(10-11)", "about": "Part of a network of reactions for the thermal atomic layer deposition of TaN on itself. The slab was cut from the crystal at rev-vdW-DF2's lattice (a = 5.210, c = 2.913 Å), and is 9.2 Å thick, with its lowest 58% of atoms held and N outermost. In rev-vdW-DF2 it had the lowest surface energy of 12 endings with the film's own formula, of 4 low-index faces that aren't polar, each in its smallest cell. In rev-vdW-DF2's tests of this slab with Cl, CO and an adatom, a finer k-mesh than the energies' moved an energy of adsorption by up to 0.02 eV (0.7%), a wider cell (where the site was the same) by 0.006 eV (0.3%), and more held layers by 0.03 eV (1.1%), where the percentages are of those energies' mean size. Vibrations are taken on a rigid slab, so by the reduced mass the stretch of a bond to one of its N, other than H's, can be a quarter or more too low. The film is taken to be this form of the crystal, though it may grow in another, or be amorphous.", "method": "Plane-wave PAW DFT. rev-vdW-DF2 made the structures and vibrations, from starts that learned potentials proposed, and r²SCAN+rVV10, optB88-vdW and RPBE are single points on those structures. optB88-vdW is close kin to rev-vdW-DF2, so their agreement shows little, and RPBE has no dispersion, so it binds large fragments too weakly. A star marks what is adsorbed. Each fragment is alone in its cell on a clean face, where a film that grows is crowded and rough. Energies are electronic, with no zero-point energy unless they say so. The slab is Ta48N48, with its lowest 56 atoms held, in a cell of 1.12 nm² by 25 Å, with a dipole correction. Its k-mesh is 2×2 shifted for structures and 3×3 shifted for energies, which are extrapolated from a Gaussian smearing of 0.2 eV. Each energy had a search for lower electronic states. rev-vdW-DF2's also tested for a magnet, and the other methods have spin only where it found one. Free molecules and solids were relaxed in rev-vdW-DF2 too, in cells and meshes of their own, and each method has one cutoff for them and the slab. Atoms count as bonded within 1.22 times the sum of their covalent radii plus 0.1 Å, and hollows of different stacking aren't told apart. Wavenumbers are with the slab held still, so by the reduced mass the stretch of a bond to one of its atoms is too low, by up to about half where that atom is much the lighter.", "search": "The learned potential PET-MAD relaxed 40 starts, which were made by docking it at random sites. It then tried 16 changes to the lowest. Another learned potential relaxed 96 more starts. DFT relaxed 5 of the proposed structures.", "known_errors": ["Against 9 binding energies of H, O and small molecules on Ru, Rh and Ir, derived from measurements, the mean absolute error was 0.33 eV (29% of the mean size) in rev-vdW-DF2, 0.49 (43%) in r²SCAN+rVV10, 0.33 (29%) in optB88-vdW and 0.29 (25%) in RPBE. In rev-vdW-DF2, all of them were too strong. RPBE's error is mostly that of NH₃ and two alkanes, which it binds too weakly or not at all. In rev-vdW-DF2, 7 differences between them of over 0.2 eV (0.61 on average) were 25% off, and 100% had the right sign. So rev-vdW-DF2 missed our pass mark (0.2 eV and 25%, with differences under 50% off and 85% right in sign). Trends between faces are barely tested. No measured case had a halogen, a precursor or a large ligand, or was on Mo or a compound.", "A random 75 early fragments were searched again, about three times as hard and from another seed. In rev-vdW-DF2 that found a state over 0.1 eV lower (3% of a mean formation energy) in 6 of them, by at most 0.8 eV. The larger ones among them had had about 50 to 65 starts on PET-MAD, where later ones have 112."], "first_starts_that_became_something_else_on_PET-MAD": {"CHC* + H*": 1}, "formation_energy_eV": {"reaction": "2 CH4(g) → CH2C* + 3 H2(g)", "rev-vdW-DF2": 1.38, "r²SCAN+rVV10": 1.58, "optB88-vdW": 1.31, "RPBE": 1.97, "range": "0.66 eV, 42% of their mean size (0.27 eV without RPBE)", "signs": "agree"}, "in_rev-vdW-DF2": {"bonded": "C to 3 Ta; C to 1 Ta", "bonds_to_the_slab_Å": {"C1–Ta(s)": [2.15, 2.25, 2.38], "C2–Ta(s)": [2.47]}, "own_bonds_Å": {"C1–C2": 1.4, "C2–H3": 1.1, "C2–H4": 1.1}, "bader_charge_e": -1.14, "bader_charges_e": {"C1": -0.98, "C2": -0.21, "H3": 0.02, "H4": 0.02}, "work_function_eV": {"clean": 4.28, "with_it": 4.36}, "d_band_centre_of_the_bonded_atoms_when_clean_eV": 0.94, "largest_move_of_a_slab_atom_Å": 0.17, "wavenumbers_cm-1": "142 211 302 374 571 624 843 1003 1249 1436 2962 3032", "poses_and_their_eV_above_it_on_the_structures_mesh": [["C to 3 Ta; C to 1 Ta", 0.0], ["C to 3 Ta; C to 2 Ta; H to 1 Ta", 0.17], ["C to 4 Ta; C to 1 Ta", 0.33], ["C to 3 Ta; C to 1 Ta", 0.38], ["C to 1 N and 2 Ta; C to 2 Ta", 0.65]], "structure_Å": "C1 0.00 0.00 0.49; C2 0.14 0.71 1.69; H3 1.10 0.82 2.20; H4 -0.74 0.93 2.31; Ta(s) 1.55 -0.66 -1.19; Ta(s) -1.76 -0.61 -0.77; Ta(s) 0.26 1.90 -0.47"}, "run_times": ["a search for a fragment's poses with the learned potential PET-MAD (100 atoms): 174 s on 16 vCPUs (AMD EPYC).", "relaxations with a learned potential, and not DFT (100 atoms): 14 s on one shared H100.", "rev-vdW-DF2 relaxation of a slab, 6 runs (96 to 100 atoms): 72 to 279 s each on 16 vCPUs (AMD EPYC, Intel Xeon).", "rev-vdW-DF2 single point on a slab, with a search for lower electronic states, 3 runs (96 to 100 atoms): 51 to 1,028 s each on 16 vCPUs (Intel Xeon).", "r²SCAN+rVV10 single point on a slab, with a search for lower electronic states, 2 runs (96 to 100 atoms): 299 to 514 s each on 16 vCPUs (AMD EPYC, Intel Xeon).", "optB88-vdW single point on a slab, with a search for lower electronic states, 2 runs (96 to 100 atoms): 78 to 129 s each on 16 vCPUs (AMD EPYC).", "RPBE single point on a slab, with a search for lower electronic states, 2 runs (96 to 100 atoms): 146 to 153 s each on 16 vCPUs (Intel Xeon).", "rev-vdW-DF2 force constants of an adsorbate by finite differences in the DFT code (100 atoms): 790 s on 16 vCPUs (Intel Xeon)."]}